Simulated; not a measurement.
{"formula": "LiAlSi4O10", "space_group": "P2/c", "property": "spin–orbit splittings at the band edges", "method": {"name": "r²SCAN with spin–orbit coupling", "program": "dft", "known_error": "In our tests on 11 semiconductors with no atom heavier than tellurium, r²SCAN's split-off energies were typically 5% under the measured ones (in Carrier and Wei, arXiv:cond-mat/0403409), while its gaps are usually too narrow, and its spin splittings have had only one test against measurement (Sakano et al., arXiv:1205.3005)."}, "notes": ["The bands, and so the gap, were made self-consistent with spin–orbit coupling, with no atom moved.", "The crystal has an inversion, which with time reversal keeps every level twofold, so no band's spins are split.", "Coordinates of k are in the reciprocal axes of the conventional cell.", "The remaining notes are on the crystal's structure and ground state.", "The gap in r²SCAN is typically 20 to 30% too narrow, by our tests."], "values": {"r²SCAN_gap_without_the_coupling_eV": 6.06, "r²SCAN_gap_with_the_coupling_eV": 6.06, "valence_top_at": "near k = (0.5, 0.5, −0.33)", "conduction_bottom_at": "Γ", "valence_spin_splitting_meV": 0, "valence_spin_splitting_coefficient_α_eV_Å": 0, "conduction_spin_splitting_meV": 0, "conduction_spin_splitting_coefficient_α_eV_Å": 0}, "structure": {"cell": {"a": 7.656, "b": 5.138, "c": 11.794, "beta": 113.05}, "sites": [["Li", "2e", 0, 0.2558, 0.25], ["Al", "2e", 0, 0.7561, 0.25], ["Si", "4g", 0.2891, 0.4836, 0.4981], ["Si", "4g", 0.2891, 0.0135, 0.1477], ["O", "2b", 0.5, 0.5, 0], ["O", "2f", 0.5, 0.9669, 0.25], ["O", "4g", 0.1333, 0.4657, 0.8616], ["O", "4g", 0.1348, 0.0219, 0.7075], ["O", "4g", 0.2522, 0.1927, 0.5368], ["O", "4g", 0.2688, 0.3077, 0.095]], "relaxed_in": "r²SCAN", "starting_structure": "a measured one from the Crystallography Open Database"}, "ground_state": {"method": "r²SCAN", "program": "dft", "energy_above_hull_meV_per_atom": 4, "magnetic_order": "none"}, "notes_on_the_results": {"notes": ["Without the coupling, neither edge is a threefold level that lies clear of the other bands, so no split-off energy is given."]}, "run_times": {"this_property": ["r²SCAN+SOC single point with band energies (32 atoms, 24 k-points, with a search for the band edges over many further k-points): 25 s on 16 vCPUs (AMD EPYC)."]}}